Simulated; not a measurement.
{"material": "amorphous Sb₄₁Ge₂₅Te₃₄", "family": "selector and phase-change alloys", "design": {"base": "Sb", "second": "Ge", "second_percent": 25, "third": "Te", "third_percent": 34, "fourth": null, "fourth_percent": 0}, "nominal_atomic_percent": {"Ge": 25.0, "Sb": 41.0, "Te": 34.0}, "method": "One cell of this glass, which learned potentials quenched from the melt and DFT then relaxed. One cell's values scatter about the glass's. The melts were cooled under a load, which was chosen to bring six trial glasses near their measured densities. So fast a quench leaves more disorder than a real glass has, and the composition may really crystallise or unmix. VASP then calculated the cells in r²SCAN+rVV10 at one k-point, without spin. A cell counts as relaxed if no force is over 0.15 eV/Å. A learned potential proposes how the ions follow a strain or a field, and directions in which it slides are pinned. That can leave one cell's modulus a fifth too high. The moduli are Voigt's averages, an upper bound. Neighbours are counted within 0.4 Å of the sum of their covalent radii but not across four-membered rings, and their means are over the atoms. The mean bond length averages each kind of bond's median. The formation energy is from the elements' crystals and molecules, whose runs had their own cutoff and k-meshes, with no correction. The electrons' responses are plain r²SCAN's. The spectrum is of independent electrons on a finer mesh, with the empty bands raised by HSE06's shift. Tauc's line is fitted where α is 100,000 to 400,000 per cm. The index is at 1550 nm, from that spectrum alone. The index leaves out the defects' absorption, below the Tauc gap or under 0.25 eV in r²SCAN. A nearly gapless cell's index can be a fifth from the others'.", "check_against_measurements": {"summary": "Against measurements on chalcogenide films and glasses, this method's mean error, and its root-mean-square error in a change, were: density 3% low and 4% (32 cases, and 1 with no value); Young's modulus 14% low and 20% (32 cases); index 7% high and 11% (18 cases); dielectric constant κ 4% high and 24% (8 cases, and 2 with no value); Tauc gap 22% low and 29% (27 cases). Over amorphous materials of all sorts, they were 1% high and 2% for 50 bond lengths, and 1% high and 13% for 53 coordination numbers. Between like materials the Tauc gap did no better than predicting no change. There were too few cases to judge dielectric constant κ. No formation energy or thermal conductivity was compared.", "properties": {"density": {"bar": "met", "least_change_taken_as_resolved": "10%"}, "Young's modulus": {"bar": "missed, with an error in a change of 20%, against a bar of 13% and 44% for predicting no change", "least_change_taken_as_resolved": "22%"}, "refractive index": {"bar": "missed, with an error in a change of 11%, against a bar of 3.5% and 22% for predicting no change", "least_change_taken_as_resolved": "13%"}, "mean bond length": {"bar": "missed, with an error in a change of 2.7% among films, against a bar of 2% and 22% for predicting no change", "least_change_taken_as_resolved": "4%"}, "mean coordination number": {"bar": "missed, with an error in a change of 13% (15% among films), against a bar of 10% and 69% for predicting no change", "least_change_taken_as_resolved": "17%"}}, "failed": {"Tauc gap, between like materials": "an error in a change of 29%, against a bar of 9% and 24% for predicting no change"}}, "atoms_in_the_cell": {"Ge": 26, "Sb": 42, "Te": 35}, "density_g_per_cm3": 5.75, "youngs_modulus_gpa": 26.89, "mean_coordination": 3.029, "mean_bond_length_angstrom": 2.764, "formation_energy_ev_per_atom": 0.092, "bulk_modulus_gpa": 21.621, "shear_modulus_gpa": 10.401, "failures": [], "structure_from_the_learned_potential": {"cubic_cell_side_angstrom": 14.689, "positions_angstrom": {"Ge": [[2.875, 6.346, 6.204], [3.8, 5.394, 13.367], [6.126, 12.93, 8.004], [12.914, 10.465, 10.724], [10.2, 12.135, 13.981], [2.093, 7.384, 9.466], [14.609, 5.548, 12.992], [2.155, 3.978, 6.925], [13.011, 14.538, 14.437], [3.586, 5.619, 3.979], [1.097, 7.997, 5.766], [9.148, 11.159, 9.854], [8.439, 13.349, 8.914], [4.464, 5.196, 10.914], [11.1, 9.811, 9.224], [4.601, 12.821, 2.153], [2.87, 14.123, 3.36], [8.806, 11.007, 12.294], [1.681, 10.145, 4.681], [8.0, 6.974, 9.572], [5.847, 11.267, 6.219], [6.039, 3.3, 5.539], [10.802, 5.683, 0.937], [10.411, 7.475, 9.446], [12.221, 1.766, 1.153], [0.482, 1.058, 5.811]], "Sb": [[1.875, 1.931, 12.693], [4.41, 7.515, 7.996], [10.165, 3.25, 14.635], [7.628, 14.305, 4.725], [5.173, 4.016, 8.033], [10.186, 8.351, 0.962], [12.105, 10.432, 6.89], [6.466, 7.286, 11.731], [14.548, 8.052, 8.133], [4.585, 11.779, 9.854], [10.287, 14.448, 7.186], [14.12, 0.465, 11.997], [12.613, 8.984, 12.932], [11.091, 11.56, 3.273], [1.117, 11.249, 0.631], [0.541, 10.636, 9.397], [9.742, 11.713, 5.868], [10.76, 1.839, 10.651], [7.086, 6.067, 7.219], [2.026, 12.682, 5.539], [5.12, 1.036, 4.353], [7.339, 5.135, 13.422], [2.403, 6.916, 1.994], [7.805, 9.517, 6.399], [0.795, 14.009, 1.525], [13.19, 5.084, 8.714], [12.814, 13.094, 7.994], [11.876, 2.465, 8.069], [7.147, 9.541, 9.157], [2.253, 13.524, 9.506], [8.651, 0.179, 2.114], [3.913, 10.542, 0.964], [2.417, 9.348, 11.248], [6.113, 14.314, 0.507], [8.312, 3.077, 2.22], [6.493, 11.879, 3.737], [7.485, 2.304, 8.698], [2.772, 14.313, 14.12], [13.033, 2.448, 4.896], [14.576, 6.933, 3.635], [9.075, 7.057, 4.506], [5.358, 13.556, 11.974]], "Te": [[2.692, 3.2, 4.28], [7.723, 8.086, 2.275], [7.784, 14.689, 11.113], [12.797, 3.055, 12.211], [1.805, 4.915, 10.219], [11.364, 8.637, 3.745], [10.687, 4.891, 3.455], [5.389, 6.598, 0.328], [5.371, 3.196, 12.663], [3.87, 9.25, 3.502], [14.52, 9.904, 2.782], [10.343, 0.001, 13.709], [14.025, 13.393, 5.01], [14.243, 2.894, 2.371], [8.936, 4.02, 10.478], [1.402, 12.635, 12.173], [12.683, 11.567, 14.508], [9.18, 8.442, 12.7], [14.378, 4.77, 5.932], [1.813, 4.555, 0.166], [11.361, 0.256, 3.196], [0.736, 8.285, 13.285], [3.419, 1.27, 10.422], [11.161, 6.38, 7.213], [6.154, 5.247, 3.778], [3.656, 10.15, 7.163], [8.877, 11.594, 1.487], [13.261, 6.385, 0.56], [14.415, 1.322, 8.435], [6.406, 11.176, 13.248], [5.438, 2.163, 1.544], [11.978, 12.899, 10.815], [8.629, 3.519, 6.312], [4.751, 0.342, 7.334], [11.975, 6.329, 11.208]]}}, "structure_relaxed_by_dft": {"cubic_cell_side_angstrom": 14.906, "positions_angstrom": {"Ge": [[2.763, 6.413, 6.16], [3.545, 5.951, 13.601], [6.19, 13.097, 8.006], [13.089, 10.546, 10.754], [10.451, 12.272, 14.146], [2.306, 7.569, 9.483], [14.84, 5.589, 13.45], [2.1, 4.085, 7.081], [13.257, 14.754, 14.767], [3.439, 5.477, 3.997], [0.998, 8.12, 5.745], [9.242, 11.18, 9.939], [8.543, 13.362, 8.961], [4.907, 5.448, 10.758], [11.234, 9.915, 9.238], [4.879, 12.878, 2.125], [3.142, 13.983, 3.45], [8.974, 11.152, 12.441], [1.689, 10.19, 4.489], [8.095, 7.131, 9.701], [6.019, 11.397, 6.214], [5.885, 3.298, 5.67], [11.03, 5.778, 1.193], [10.51, 7.573, 9.427], [12.341, 1.876, 1.117], [0.433, 1.052, 5.96]], "Sb": [[2.054, 1.779, 12.952], [4.473, 7.574, 7.812], [10.257, 3.429, 0.08], [7.644, 14.422, 4.631], [5.284, 4.085, 8.42], [10.323, 8.435, 1.12], [12.364, 10.673, 6.954], [6.608, 7.504, 11.934], [14.868, 8.046, 8.215], [4.562, 12.091, 9.902], [10.314, 14.515, 7.252], [14.413, 0.492, 12.243], [12.891, 9.126, 13.056], [11.347, 11.922, 3.175], [1.248, 11.651, 0.634], [0.487, 10.667, 9.365], [10.008, 11.925, 5.851], [10.966, 1.891, 11.124], [7.172, 6.054, 7.375], [1.981, 12.667, 5.575], [5.078, 0.943, 4.406], [7.23, 5.53, 13.956], [2.098, 6.774, 2.08], [8.072, 9.748, 6.575], [1.229, 14.405, 1.567], [13.288, 4.911, 9.512], [12.891, 13.346, 8.163], [11.961, 2.504, 8.466], [7.147, 9.657, 9.301], [2.252, 13.877, 9.464], [8.717, 0.212, 2.055], [3.971, 10.68, 0.864], [2.445, 9.611, 11.267], [5.872, 14.769, 0.409], [8.406, 3.072, 2.376], [6.75, 11.869, 3.686], [7.588, 2.321, 8.899], [3.15, 14.322, 14.239], [13.222, 2.521, 5.068], [14.58, 6.668, 3.847], [9.557, 7.263, 4.812], [5.578, 13.782, 11.995]], "Te": [[2.576, 3.024, 4.52], [7.982, 7.891, 2.519], [8.169, 14.689, 11.193], [13.172, 3.4, 12.33], [2.207, 5.21, 10.59], [11.652, 8.981, 3.843], [11.029, 5.072, 3.738], [5.29, 6.908, 0.585], [5.194, 3.802, 12.875], [3.922, 9.36, 3.366], [14.839, 10.069, 2.556], [10.621, 14.843, 13.941], [14.291, 13.612, 4.993], [14.305, 2.997, 2.507], [9.034, 3.953, 10.725], [1.106, 12.929, 11.904], [12.958, 11.652, 14.579], [9.309, 8.574, 13.032], [14.523, 4.836, 6.136], [1.831, 4.502, 0.291], [11.322, 0.351, 3.174], [0.792, 8.437, 13.288], [3.455, 1.326, 10.53], [11.485, 6.251, 7.441], [6.027, 5.323, 3.946], [3.804, 10.236, 7.033], [9.105, 11.675, 1.471], [13.431, 6.716, 0.585], [14.568, 1.389, 8.593], [6.516, 11.361, 13.279], [5.628, 2.433, 1.56], [12.171, 13.02, 10.924], [8.547, 3.493, 6.416], [4.781, 0.273, 7.298], [11.736, 6.389, 11.404]]}}, "run_times": ["melt and quench on a learned NEP in LAMMPS, and an anneal on PET-MAD-S 1.6, 6 runs (97 to 103 atoms): 850 to 999 s each on 4 vCPUs (AMD EPYC).", "r²SCAN+rVV10 relaxation in VASP, 6 runs (97 to 103 atoms): 575 to 1,003 s each on 16 vCPUs (AMD EPYC, Intel Xeon).", "a step, with no result, 4 runs: 95 to 164 s each on 16 vCPUs (AMD EPYC, Intel Xeon).", "r²SCAN+rVV10 elastic constants in VASP, 6 runs (97 to 103 atoms): 810 to 1,834 s each on 16 vCPUs (AMD EPYC).", "HSE06 levels in VASP, 4 runs (97 to 103 atoms): 153 to 224 s each on 16 vCPUs (AMD EPYC).", "r²SCAN optical spectrum in VASP, 4 runs (97 to 103 atoms): 464 to 549 s each on 16 vCPUs (AMD EPYC, Intel Xeon)."]}